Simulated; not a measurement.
{"formula": "ScRuRhAl", "space_group": "F-43m", "property": "orbital make-up of the electronic states", "method": {"name": "r²SCAN, with Löwdin's projections of the states", "program": "our DFT code", "known_error": "In our tests on 61 crystals, our DFT code and VASP agreed within 0.05 eV on a centre and 1 point on a share nine times in ten, but another choice of orbitals often changes a share by 10 to 60% of itself, and typically moves a centre by 0.1 eV, or by 0.3 for an early metal's d and 0.7 for a metal's p."}, "notes": ["Our DFT code projects the states on free atoms' orbitals, made orthogonal by Löwdin's method, and our own script averages over energy, so counts and shares are approximate.", "A shell's centre is the mean energy of the middle 80% of its filled states, over all its element's atoms, and its marks are the means around their 10% and 90% points. Its count includes its share of the bonds, so a formally empty shell has one too.", "Energies are from the Fermi level, and states are counted down to −12 eV, or −17 for Sc 3d and Al 3p. A shell may have gaps between its marks, so its centre is a mean and needn't be a level. Weight in a distant band can pull a mark far out, and the centre too.", "Densities of states are of both spins, and are converged to about 5%, except beside narrow peaks and in dips. Those at the Fermi level are averaged over about 0.1 eV, so beside a steep edge they take in its tail.", "The rest of the states lies in shells that aren't named, such as most elements' outer s, or in no orbital, as between the atoms. Most metals' empty p shells aren't projected on, so their neighbours' counts and shares take in part of that weight.", "The d shell of Sc is wide enough to take in part of the neighbours' states, so its weight in the filled states and at the Fermi level can be too high."], "structure": {"cell": {"a": 6.182}, "sites": [["Sc", "4a", 0, 0, 0], ["Ru", "4c", 0.25, 0.25, 0.25], ["Rh", "4d", 0.75, 0.75, 0.75], ["Al", "4b", 0.5, 0.5, 0.5]], "relaxed_in": "r²SCAN", "starting_structure": "a calculated one from the Open Quantum Materials Database"}, "values": {"filled_shells": {"Sc 3d": {"electrons_per_atom": 1.8, "centre_eV": -2.38, "lower_mark_eV": -4.9, "upper_mark_eV": -0.5}, "Ru 4d": {"electrons_per_atom": 7.6, "centre_eV": -1.75, "lower_mark_eV": -3.8, "upper_mark_eV": -0.5}, "Rh 4d": {"electrons_per_atom": 8.4, "centre_eV": -2.5, "lower_mark_eV": -4.0, "upper_mark_eV": -0.9}, "Al 3p": {"electrons_per_atom": 2.1, "centre_eV": -3.09, "lower_mark_eV": -4.7, "upper_mark_eV": -0.9}}, "states_at_the_fermi_level_per_eV_per_atom": 0.58, "mean_states_per_eV_per_atom_in_ranges_from_the_fermi_level": {"−1.5 to 0 eV": 1.2, "−0.3 to 0 eV": 0.7, "0 to 0.3 eV": 0.5, "0 to 1.5 eV": 0.22}, "shares_at_the_fermi_level_percent": {"Ru 4d": 34, "Sc 3d": 18, "Al 3p": 17, "Rh 4d": 14, "the rest": 17}, "states_at_the_fermi_level_per_eV_per_atom_of_its_element": {"Sc 3d": 0.42, "Ru 4d": 0.77, "Rh 4d": 0.32, "Al 3p": 0.39}}, "ground_state": {"method": "r²SCAN", "program": "our DFT code", "energy_above_hull_meV_per_atom": 26, "magnetic_order": "none"}, "notes_on_the_results": {"notes": ["Within 1.5 eV of the Fermi level the density of states, per eV and atom and averaged over about 0.1 eV, is highest (2.06) at −1.10 eV. It stays above half of that from −1.83 to −0.73 eV, which reaches beyond those 1.5 eV. Within 1.5 eV of the Fermi level it is lowest (0.046) at +0.90 eV."]}, "run_times": {"this_property": ["Our DFT code, r²SCAN single point with density of states (4 atoms, 10×10×10 k-mesh, 18×18×18 k-mesh for the density of states): 14 s on 4 vCPUs (AMD EPYC)."]}}